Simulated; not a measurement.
{"formula": "ScZrCr4", "space_group": "I-4m2", "property": "magnetocrystalline anisotropy and orbital moments", "method": {"name": "r²SCAN with spin–orbit coupling, in the projected form, by second variation, summed by tetrahedra, without the spins' canting", "program": "dft", "known_error": "On 20 ferromagnetic metals in our tests, given their measured structures and orders, it had the measured easy direction for 16 and the anisotropy constant within a factor of two for 10, but another order can reverse its sign. r²SCAN has no unique form for spins that can tilt. On 60 random magnets with small cells, in the DFT code but with smearing, older PAW data and coarser k-meshes, the spin–orbit part in its multicollinear form, which we trust less, differed from the projected form's by a median of 21%, and had the other sign for 6."}, "notes": ["In the calculated order, spins are opposed in all of the Cr–Cr pairs at 2.59 Å and in none at 2.73 Å. The real crystal's pattern can be another.", "The remaining notes are on the crystal's structure and ground state.", "r²SCAN puts the magnetic metals Cr, Fe and Co too low in energy beside many of their compounds, so one that has been made can seem unstable, most of all where that element is among its competing phases.", "r²SCAN can give a metal moments that are too large, or that the real one lacks, and can choose the wrong order.", "r²SCAN's large moments on Cr made several metals' volumes over 5% too large in our tests."], "values": {"anisotropy_constant_MJ_per_m3": -0.64, "anisotropy_energy_meV_per_magnetic_atom": -0.1, "easy_plane_at_right_angles_to": "c", "direction_is_clear_of_the_k_point_error": true, "orbital_moments_μB": {"spins along c": {"Cr": -0.019}, "spins along a": {"Cr": -0.018}}}, "structure": {"cell": {"a": 5.457, "c": 6.925}, "sites": [["Sc", "2a", 0, 0, 0], ["Zr", "2c", 0, 0.5, 0.25], ["Cr", "8i", 0.2497, 0, 0.3756]], "relaxed_in": "r²SCAN", "starting_structure": "a calculated one from the Alexandria database"}, "ground_state": {"method": "r²SCAN", "program": "dft", "energy_above_hull_meV_per_atom": 157, "magnetic_order": "antiferromagnetic"}, "notes_on_the_results": {"notes": ["Spin–orbit coupling is added to the collinear state by second variation. In r²SCAN the spin moments within atomic spheres are Cr ±2.93 μB.", "The spins lie in the plane at right angles to c. Along c they cost 0.104 meV per magnetic atom more, so K = −0.64 MJ/m³, to within about 0.02 from the k-points and how they are summed.", "In meV per magnetic atom, the energy along a less that along c is made of −0.041 from spin–orbit coupling in second variation with smearing, −0.006 from removing the smearing and −0.056 from the dipolar fields between the atoms (without a sample's shape). Half the change in each element's spin–orbit energy is Sc −0.003, Zr −0.020, Cr −0.018. That splits what two elements cause together equally between them, and would add up to the first part if second order were exact.", "Orbital moments are means over a site's atoms, projected on orthogonalised (Löwdin) atomic orbitals, in second variation, and positive where parallel to the atom's spin.", "The dipolar part is summed over the spin density of the run without spin–orbit coupling. It leaves out each atom's field on itself, taking an atom to be all the points that lie nearest to it. With touching spheres as the atoms, it would be −0.059 meV per magnetic atom, in place of −0.056.", "In its projected form, r²SCAN sees the spin density only along the direction that is being tested, so a tilt of the spins away from that direction has no exchange field. Symmetry lets the spins cant when they lie along some of these directions. The projected form leaves out the energy of that canting, which can exceed the whole anisotropy, and reverse its sign.", "The finest k-mesh has 2,744 points. The directions' energies are summed on it by tetrahedra, which have no smearing but converge more slowly with the k-mesh. The density, the spin and orbital moments and the elements' shares have a Gaussian smearing of 0.1 eV. The PAW data and the cutoff, of 528 eV, are the defaults of the DFT code.", "The anisotropy is for 0 K, and includes the dipolar energy. We haven't tested the orbital moments against measurements. The anisotropy belongs to the distorted crystal, and can be quite different in space group F-43m, with which the relaxation began.", "The remaining notes are on the crystal's structure and ground state.", "The crystal's relaxation began in space group F-43m with 6 atoms in the primitive cell, and didn't keep that symmetry."]}, "run_times": {"this_property": ["r²SCAN single point (6 atoms, 7×7×7 k-mesh, spin-polarised): 20 s on 4 vCPUs (Intel Xeon).", "NumPy and SciPy, dipolar sum over the spin density: 3 s on 4 vCPUs (Intel Xeon).", "r²SCAN single point with force-theorem magnetic anisotropy, continued from the converged state (6 atoms, 7×7×7 k-mesh, 14×14×14 k-mesh for the non-self-consistent bands, spin-polarised): 2.8 min on 4 vCPUs (Intel Xeon).", "Together these used 13 vCPU-minutes."]}}